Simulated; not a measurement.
{"formula": "Y5Bi4Se", "space_group": "I4/m", "property": "optical response and colour of a metal", "method": {"name": "r²SCAN+rVV10", "program": "dft", "known_error": "In our tests on 21 metals, its reflectance near 633 nm missed the measured one by 4 percentage points in the median, but by 19 to 28 in copper, TiN and AuAl₂, and in an earlier test by 38 in VN."}, "notes": ["The spectrum is that of independent particles, without local fields or spin–orbit coupling. The free electrons' damping isn't calculated, but taken as 0.1 eV. The transitions between bands are smeared by 0.1 eV, and their lifetimes, which would smooth peaks and dips, are left out.", "A reflectance is a flat surface's at normal incidence, and the colour is that of its mirror reflection in daylight. They and ε are means over polarisations. The film is free-standing and has that mean ε, and the sunlight is AM1.5G. The sphere is far smaller than the wavelength, and a value for a range is a mean over photon energy.", "The lowest plasmon is taken as the first energy at which ε₁ rises through zero with an ε₂ under 2, or under 5 if that zero is sharp. The strongest peak of energy loss can lie far higher."], "structure": {"cell": {"a": 9.78, "c": 6.205}, "sites": [["Y", "2a", 0, 0, 0], ["Y", "8h", 0.209, 0.4007, 0], ["Bi", "8h", 0.0962, 0.699, 0], ["Se", "2b", 0, 0, 0.5]], "relaxed_in": "r²SCAN+rVV10", "starting_structure": "a calculated one from the Alexandria database"}, "values": {"unscreened_plasma_energy_of_free_electrons_eV": 3.1, "polarisation_of_plasmon_and_onset": "none, as they are those of the mean ε", "lowest_plasmon_eV": 0.81, "interband_onset_eV": null, "width_of_clear_window_above_plasmon_eV": 0.0, "reflectance_percent": {"450 nm": 39, "550 nm": 40, "633 nm": 39, "650 nm": 39}, "permittivity_at_633_nm": {"ε1": 11, "ε2": 11}, "interband_ε2": {"0.5 eV": 2.2, "0.75 eV": 1.3, "1 eV": 2.9, "1.25 eV": 6.9, "1.5 eV": 7.6, "2 eV": 11, "3 eV": 11, "5 eV": 9.1}, "colour_CIELAB": {"L*": 69, "a*": -2, "b*": 1, "C*": 2}, "sunlight_absorbed_by_an_opaque_piece_percent": 61, "daylight_through_a_10_nm_film_percent": 33, "width_of_hyperbolic_range_eV": 0.0, "absorption_of_a_small_sphere_in_water_um2_per_um3": {"400 to 700 nm": 12, "700 to 1350 nm": 4.2}, "mean_interband_ε2_from_800_to_2500_nm": 4.1}, "ground_state": {"method": "r²SCAN+rVV10", "program": "dft", "energy_above_hull_meV_per_atom": 9, "magnetic_order": "none"}, "notes_on_the_results": {"notes": ["The free electrons' plasma energy is 3.10 eV (3.1 across c and 3.2 along c). With the transitions between bands, the lowest plasmon lies at 0.81 eV, where the mean ε₁ rises through zero and ε₂, with the free electrons' part, is 3.2. With such a loss a zero counts only if its width is under a fifth of its energy, and this one's width is 0.13 eV, which depends on the assumed damping. By axis, the lowest plasmons are: 0.82 eV across c and 0.79 eV along c.", "Up to 8 eV, the mean ε₂ of the transitions between bands has a local peak of 13 at 2.4 eV. It is already over 1 at 0.3 eV, the lowest energy that is looked at, so no onset is given. It is over 1 at the plasmon, so no clear window, in which it would stay under 1, opens there.", "Between 0.5 and 5 eV, a small sphere of it in water absorbs with its most prominent peak at 0.75 eV, where its cross-section for each volume is 21 μm² per μm³ and ε is −2.2 + 3.0i for the polarisation that absorbs most. By 5 eV that cross-section has risen further, to 55. The sphere's plasmon needs ε₁ near −3.5 and a small ε₂.", "From 5.66 eV to 5.90 eV, ε₁ is negative for one polarisation and positive for another. But to count as hyperbolic it has to be larger in size than ε₂ in both, and no such range is 0.05 eV wide. Within that stretch it comes nearest at 5.80 eV, where ε is −1.6 + 7.5i across c and 0.46 + 7.7i along c."]}, "run_times": {"this_property": ["r²SCAN+rVV10 single point with independent-particle optics (10 atoms, 256 k-points, 106 empty bands, k·p interpolation between the k-points): 17 min on 16 vCPUs (AMD EPYC)."]}}